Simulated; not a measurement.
{"formula": "TbRhSi3", "space_group": "I4mm", "property": "optical response and colour of a metal", "method": {"name": "r²SCAN", "program": "our DFT code", "known_error": "In our tests on 21 metals, its reflectance near 633 nm missed the measured one by 4 percentage points in the median, but by 19 to 28 in copper, TiN and AuAl₂, and in an earlier test by 38 in VN."}, "notes": ["The spectrum is that of independent particles, without local fields or spin–orbit coupling. The free electrons' damping isn't calculated, but taken as 0.1 eV. The transitions between bands are smeared by 0.1 eV, and their lifetimes, which would smooth peaks and dips, are left out.", "A reflectance is a flat surface's at normal incidence, and the colour is that of its mirror reflection in daylight. They and ε are means over polarisations. The film is free-standing and has that mean ε, and the sunlight is AM1.5G. The sphere is far smaller than the wavelength, and a value for a range is a mean over photon energy.", "The 4f electrons of Tb are held in the core, so every transition from or to them is missing.", "The lowest plasmon is taken as the first energy at which ε₁ rises through zero with an ε₂ under 2, or under 5 if that zero is sharp. The strongest peak of energy loss can lie far higher. Over 8 eV ε₁ often grazes zero, so the plasmon can be many eV wide, and another zero could have counted. Its energy hasn't been tested against measurement.", "The remaining notes are on the crystal's structure and ground state.", "Tb is calculated as trivalent, with its 4f electrons held in the core, so their moment and levels are left out. Its PAW file is pslibrary's, regenerated with an added f projector that was set by agreement with VASP."], "values": {"unscreened_plasma_energy_of_free_electrons_eV": 4.44, "least_unscreened_plasma_energy_over_polarisations_eV": 4.03, "polarisation_of_plasmon_and_onset": "across c", "lowest_plasmon_eV": 17.71, "interband_onset_eV": null, "reflectance_percent": {"450 nm": 54, "550 nm": 54, "633 nm": 56, "650 nm": 57}, "permittivity_at_633_nm": {"ε1": -0.37, "ε2": 24}, "interband_ε2": {"0.5 eV": 32, "0.75 eV": 38, "1 eV": 31, "1.25 eV": 27, "1.5 eV": 32, "2 eV": 23, "3 eV": 18, "5 eV": 8.6}, "plasmonic_quality_−ε1/ε2_at_633_nm": 0.02, "colour_CIELAB": {"L*": 79, "a*": 2, "b*": 1, "C*": 2}, "sunlight_absorbed_by_an_opaque_piece_percent": 42, "daylight_through_a_10_nm_film_percent": 21, "width_of_hyperbolic_range_eV": 0.0, "absorption_of_a_small_sphere_in_water_um2_per_um3": {"400 to 700 nm": 12, "700 to 1350 nm": 4.6}, "mean_interband_ε2_from_800_to_2500_nm": 32}, "structure": {"cell": {"a": 4.156, "c": 9.76}, "sites": [["Tb", "2a", 0, 0, 0], ["Rh", "2a", 0, 0, 0.3452], ["Si", "2a", 0, 0, 0.5829], ["Si", "4b", 0, 0.5, 0.2337]], "relaxed_in": "r²SCAN", "starting_structure": "a calculated one from the Materials Project"}, "ground_state": {"method": "r²SCAN", "program": "our DFT code", "energy_above_hull_meV_per_atom": 6, "magnetic_order_without_4f_moments": "none"}, "notes_on_the_results": {"notes": ["The free electrons' plasma energy is 4.44 eV (4.6 across c and 4.0 along c). The plasmon is given for light polarised across c, where the crystal conducts best. That polarisation's ε₁ first rises through zero at 0.97 eV, but with an ε₂ of 36 that is too damped to count as a plasmon. The lowest zero that is sharp, or has little loss, is the plasmon at 17.71 eV.", "Up to 8 eV, the mean ε₂ of the transitions between bands has local peaks of 39 at 0.8 eV and 33 at 1.6 eV. For light polarised across c, the ε₂ of the transitions between bands is already over 1 at 0.3 eV, the lowest energy that is looked at, so no onset is given. A clear window, in which it stays under 1 just above the plasmon, is looked for only where the plasmon lies under 5 eV.", "At 633 nm, by axis, ε is −4.9 + 28i across c and 8.7 + 16i along c. Depending on the polarisation, it reflects 62% across c and 45% along c, a contrast of 18 points by the unrounded values.", "The absorption of a small sphere of it in water has no strong, clear peak between 0.5 and 5 eV, but rises to 58 μm² per μm³ by 5 eV. The sphere's plasmon needs ε₁ near −3.5 and a small ε₂.", "From 1.63 eV to 3.72 eV, ε₁ is negative for one polarisation and positive for another, and that is the widest of several such stretches. But to count as hyperbolic it has to be larger in size than ε₂ in both, and no such range is 0.05 eV wide. Within that stretch it comes nearest at 3.16 eV, where ε is −4.5 + 16i across c and 3.8 + 17i along c."]}, "run_times": {"this_property": ["Our DFT code, r²SCAN single point with independent-particle optics (5 atoms, 864 k-points, 36 empty bands): 3.4 min on 4 vCPUs (AMD EPYC)."]}}